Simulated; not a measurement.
{"formula": "LaPt3Sn", "space_group": "P4mm", "property": "relaxed structure and formation energy", "method": {"name": "r²SCAN", "program": "our DFT code", "known_error": "On alloys and other crystals with few anions or none in our tests, it missed measured formation enthalpies by 0.05 eV per atom and volumes by 1.5% on average. Its competing phases and elements may have used any of our builds. Put on one zero, their energies agreed within 0.13 meV per atom in nine of ten, but about one magnetic run in fifty ended in another state."}, "notes": ["A learned potential took the relaxation's first steps, and DFT finished it. No distortion of lower symmetry was looked for, except any that an order of spins or orbitals brings, so the crystal may be unstable against one.", "The values with spin–orbit coupling rest on a further run, with no atom moved. All the others leave it out. In our tests on six compounds, our DFT code and VASP differed by 0.01 eV per atom on average in the coupling's effect on the formation energy.", "The hull is built from a list of measured and predicted phases of these elements, in the same method. Most of those were relaxed by a learned potential and then loosely by DFT, which in a few left the potential's cell as it was.", "In our tests the cohesive energies of 22 transition metals missed by 0.4 eV per atom on average, and a compound carries its elements' errors in proportion.", "The states at the Fermi level are averaged over about 0.1 eV.", "A label such as Pt1 counts that element's sites, in the structure's order.", "The formation energy is relative to double hcp La, fcc Pt and grey Sn.", "Our list of phases has no other structure of this formula, so none was compared.", "r²SCAN puts grey tin, the reference for Sn, about 0.1 eV per atom too far below white tin, the metal (against the real difference in Mehl et al., arXiv:2010.07168). So a metal's formation energy can be about 0.1 eV too high for each Sn atom, as our fit to measured intermetallics also finds, with a wide scatter. That changes its energy above the hull only where elemental Sn is a competing phase."], "structure": {"cell": {"a": 4.178, "c": 6.14}, "sites": [["La", "1a", 0, 0, 0], ["Pt", "1b", 0.5, 0.5, 0.0673], ["Pt", "2c", 0.5, 0, 0.3794], ["Sn", "1b", 0.5, 0.5, 0.6465]], "relaxed_in": "r²SCAN", "before_relaxation": {"source": "a guess, made by putting other elements into another crystal's structure, and relaxing or resizing it with learned potentials", "space_group": "P4mm", "cell": {"a": 4.162, "c": 6.153}, "sites": [["La", "1a", 0, 0, 0], ["Pt", "1b", 0.5, 0.5, 0.0751], ["Pt", "2c", 0.5, 0, 0.3891], ["Sn", "1b", 0.5, 0.5, 0.6536]]}}, "values": {"formation_energy_eV_per_atom": -0.926, "energy_above_hull_meV_per_atom": 45, "cohesive_energy_eV_per_atom": 5.77, "band_gap_eV": 0.0, "states_at_fermi_level_per_eV_per_atom": 0.38, "unenhanced_sommerfeld_coefficient_mJ_per_K2_per_mol_of_atoms": 0.9, "density_g_per_cm3": 13.06, "volume_Å3_per_atom": 21.44, "magnetic_order": "none", "formation_energy_with_spin_orbit_eV_per_atom": -0.885, "band_gap_with_spin_orbit_eV": 0.0, "states_at_fermi_level_with_spin_orbit_per_eV_per_atom": 0.38, "dimensions_of_bonding": 3, "is_polar": true, "nearest_neighbours_Å": {"Pt–Sn": 2.58, "La–Pt": 2.98}, "neighbours": {"La": "8 Pt (4 at 2.98 and 4 at 3.13 Å) and 4 Sn at 3.67 Å", "Pt1": "1 Sn at 2.58 Å, 4 Pt at 2.83 Å and 4 La at 2.98 Å", "Pt2": "2 Sn at 2.66 Å, 6 Pt (2 at 2.83 and 4 at 2.95 Å) and 2 La at 3.13 Å", "Sn": "5 Pt (1 at 2.58 and 4 at 2.66 Å) and 4 La at 3.67 Å [1 more Pt at 3.56 Å]"}, "lowest_mixture_of_other_formulas": [{"formula": "La3Pt8Sn3", "space_group": "C2/m", "share_of_atoms": 0.764, "formation_energy_eV_per_atom": -1.008, "structure_is_by_analogy": true}, {"formula": "La2Pt7", "space_group": "R-3m", "share_of_atoms": 0.164, "formation_energy_eV_per_atom": -0.962, "structure_is_by_analogy": true}, {"formula": "PtSn", "space_group": "P6_3/mmc", "share_of_atoms": 0.073, "formation_energy_eV_per_atom": -0.607, "structure_is_from": "the Materials Project"}], "energy_above_that_mixture_meV_per_atom": 45}, "notes_on_the_results": {"notes": ["The relaxed crystal is itself among the listed phases, one built by analogy with a form of LaPt₃Si.", "No lower state came from starting with parallel spins."]}, "run_times": {"relaxation_and_ground_state": ["The learned potential PET-MAD, first guess at the structure, which DFT may not use (5 atoms): 12 s on 4 vCPUs (Intel Xeon).", "Our DFT code, r²SCAN single point, 5 runs (5 atoms): from 10 s (294 k-points, light settings) to 22 s (294 k-points, spin-polarised, light settings) on 4 vCPUs (Intel Xeon), summing to 88 s.", "Our DFT code, r²SCAN relaxation, 2 runs (5 atoms): 29 s (384 k-points, 5 steps) and 36 s (810 k-points, 4 steps) on 4 vCPUs (Intel Xeon).", "Our DFT code, r²SCAN single point with band energies (5 atoms, 392 k-points, bands at 207 k-points): 27 s on 4 vCPUs (Intel Xeon).", "Our DFT code, r²SCAN single point with density of states (5 atoms, 245 k-points, 1,960-point k-mesh for the density of states): 19 s on 4 vCPUs (Intel Xeon).", "Our DFT code, r²SCAN+SOC single point with density of states (5 atoms, 245 k-points, 1,960-point k-mesh for the density of states): 49 s on 16 vCPUs (Intel Xeon).", "Together these used 27 vCPU-minutes."]}}